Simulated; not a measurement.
{"formula": "Sc2Mn2C3", "space_group": "C2/m", "property": "altermagnetism and spin splitting", "method": {"name": "r²SCAN", "program": "dft", "known_error": "Its classing of a given order agreed with a second analysis for all 137 antiferromagnets in our tests, so it is as sure as the calculated order and structure."}, "notes": ["In the calculated order, spins are opposed in all of the Mn–Mn pairs at 2.58 Å and in none at 3.21 Å. The real crystal's pattern can be another.", "The remaining notes are on the crystal's structure and ground state.", "r²SCAN can give a metal moments that are too large, or that the real one lacks, and can choose the wrong order."], "values": {"is_altermagnet": false, "largest_spin_moment_within_a_sphere_μB": 1.69}, "structure": {"cell": {"a": 10.221, "b": 3.211, "c": 5.271, "beta": 108.16}, "sites": [["Sc", "4i", 0.3869, 0, 0.6886], ["Mn", "4i", 0.1518, 0, 0.8775], ["C", "2a", 0, 0, 0], ["C", "4i", 0.2801, 0, 0.2465]], "relaxed_in": "r²SCAN", "starting_structure": "a calculated one, made by putting other elements into a structure from the Materials Project or the Crystallography Open Database and relaxing it with the learned potential PET-OMat"}, "ground_state": {"method": "r²SCAN", "program": "dft", "energy_above_hull_meV_per_atom": 37, "magnetic_order": "antiferromagnetic"}, "notes_on_the_results": {"notes": ["It isn't an altermagnet, since an inversion takes one spin's atoms to the other's, which makes the two spins' bands the same at every k-point. None of the orders that were searched is one."]}}